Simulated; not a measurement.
{"formula": "NaPdAlF6", "space_group": "P-31c", "property": "orbital make-up of the electronic states", "method": {"name": "r²SCAN, with Löwdin's projections of the states", "program": "our DFT code", "known_error": "In our tests on 61 crystals, our DFT code and VASP agreed within 0.05 eV on a centre and 1 point on a share nine times in ten, but another choice of orbitals often changes a share by 10 to 60% of itself, and typically moves a centre by 0.1 eV, or by 0.3 for an early metal's d and 0.7 for a metal's p."}, "notes": ["Our DFT code projects the states on free atoms' orbitals, made orthogonal by Löwdin's method, and our own script averages over energy, so counts and shares are approximate.", "A shell's centre is the mean energy of the middle 80% of its filled states, over all its element's atoms, and its marks are the means around their 10% and 90% points. Its count includes its share of the bonds, so a formally empty shell has one too.", "What a shell has below the lowest energy that is counted, as in the 2s bands of N, O and F, is left out, so its count can be short.", "Energies are from the valence-band top, and states are counted down to −12 eV. A shell may have gaps between its marks, so its centre is a mean and needn't be a level. Weight in a distant band can pull a mark far out, and the centre too.", "The shares of the highest filled and the lowest empty state are means over any states that are degenerate with them. Those within 0.3 eV can differ, since a flatter band nearby can outweigh that state.", "The rest of the states lies in shells that aren't named, such as most elements' outer s, or in no orbital, as between the atoms. Most metals' empty p shells aren't projected on, so their neighbours' counts and shares take in part of that weight.", "The remaining notes are on the crystal's structure and ground state.", "r²SCAN can choose the wrong magnetic order, or give one to a crystal that really has none."], "caution": "The crystal's structure or ground state is in some doubt; see the notes after the results.", "values": {"filled_shells": {"Pd 4d": {"electrons_per_atom": 8.3, "centre_eV": -1.42, "lower_mark_eV": -4.9, "upper_mark_eV": -0.2}, "Al 3p": {"electrons_per_atom": 0.5, "centre_eV": -4.89, "lower_mark_eV": -5.5, "upper_mark_eV": -3.0}, "F 2p": {"electrons_per_atom": 5.7, "centre_eV": -3.62, "lower_mark_eV": -5.3, "upper_mark_eV": -2.0}}, "shares_within_0.3_eV_of_the_valence_band_top_percent": {"Pd 4d": 55, "F 2p": 42, "the rest": 3}, "shares_within_0.3_eV_of_the_conduction_band_bottom_percent": {"Pd 4d": 76, "F 2p": 21, "the rest": 3}, "shares_of_the_highest_filled_state_percent": {"Pd 4d": 53, "F 2p": 45, "the rest": 2}, "shares_of_the_lowest_empty_state_percent": {"Pd 4d": 77, "F 2p": 19, "Al 3p": 1, "the rest": 3}, "other_spins_edge_below_the_valence_band_top_eV": 0.35, "other_spins_edge_above_the_conduction_band_bottom_eV": 2.75, "top_and_bottom_have_opposite_spins": true}, "structure": {"cell": {"a": 5.323, "c": 9.26}, "sites": [["Na", "2b", 0, 0, 0], ["Pd", "2c", "1/3", "2/3", 0.25], ["Al", "2d", "2/3", "1/3", 0.25], ["F", "12i", 0.0514, 0.385, 0.6394]], "relaxed_in": "r²SCAN", "starting_structure": "a calculated one from the Alexandria database"}, "ground_state": {"method": "r²SCAN", "program": "our DFT code", "energy_above_hull_meV_per_atom": 28, "magnetic_order": "ferromagnetic", "kind_of_order_is_decided_in_this_method": false}, "notes_on_the_results": {"notes": ["The remaining notes are on the crystal's structure and ground state.", "The magnetic order is undecided, since the lowest states are too close to rank with confidence.", "Without a U, the gap in r²SCAN of a compound with moments on an open d shell can be several times too narrow."]}, "run_times": {"this_property": ["Our DFT code, r²SCAN single point with density of states (18 atoms, 108 k-points, 864-point k-mesh for the density of states, spin-polarised): 16 s on 16 vCPUs (AMD EPYC)."]}}